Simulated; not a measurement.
{"formula": "La6AuZn5", "space_group": "Immm", "property": "Mössbauer parameters", "of": {"nucleus": "197Au"}, "method": {"name": "r²SCAN", "program": "dft", "known_error": "Those of linear gold(I) were 11 to 38% too small, and those of square-planar gold(III) up to 1.9 mm/s off, most of all where the measured one is near zero."}, "notes": ["Spin–orbit coupling is left out, which can move the gradients at and beside Au. In our tests it moved some heavy elements' by next to nothing, and Bi's in Bi₂Se₃ by over half.", "The line was fitted to shifts from −1.47 to +2.45 mm/s, so one outside that range may be further off."], "values": {"sites": {"Au": {"isomer_shift_mm_per_s": null, "quadrupole_splitting_mm_per_s": 0.51, "Vzz_1e21_V_per_m2": 4.46, "asymmetry": 0.7, "Vzz_axis": "along c"}}}, "structure": {"cell": {"a": 5.312, "b": 7.518, "c": 15.964}, "sites": [["La", "4g", 0, 0.2492, 0], ["La", "8l", 0, 0.2516, 0.3344], ["Au", "2b", 0, 0.5, 0.5], ["Zn", "2c", 0.5, 0.5, 0], ["Zn", "4i", 0, 0, 0.1759], ["Zn", "4j", 0.5, 0, 0.3312]], "relaxed_in": "r²SCAN", "starting_structure": "a calculated one from the Alexandria database"}, "ground_state": {"method": "r²SCAN", "program": "dft", "energy_above_hull_meV_per_atom": 12, "magnetic_order": "none"}, "notes_on_the_results": {"notes": ["The parameters are for atoms at rest. Velocities are for the γ ray of 77.3 keV. The splitting has the sign of eQVzz, for the ground level's tabulated quadrupole moment Q of +547 mb (Stone, IAEA, INDC(NDS)-0833, 2021).", "At Au the isomer shift comes out as +6.72 mm/s.", "At Au, a coarser mesh of k-points changes the quadrupole splitting by 0.03 mm/s.", "By Löwdin's projections in the DFT code, Au's d orbitals hold 9.58 electrons, and dxy + dx²−y² − (dxz + dyz)/2 − dz² is 0.00, with z along the axis of Vzz. These counts move charge from anions to cations, so they compare only between sites with like neighbours, and to about 0.03 electron. A positive imbalance makes Vzz more positive, but uneven p orbitals, which aren't counted, often outweigh it.", "The isomer shift is against a source in Pt, from the density at the nucleus by a straight line that is fitted to the measured shifts of 12 sites. It misses those by nearly a fifth of their range, so the shift isn't given as a value."]}, "run_times": {"this_property": ["r²SCAN single point with electric field gradients (12 atoms, 576 k-points): 2.9 min on 4 vCPUs (Intel Xeon).", "r²SCAN single point with electric field gradients on a coarser k-mesh as a check (12 atoms, 320 k-points): 96 s on 4 vCPUs (Intel Xeon).", "r²SCAN single point (12 atoms, 320 k-points): 28 s on 16 vCPUs (AMD EPYC).", "Together these used 25 vCPU-minutes."]}}